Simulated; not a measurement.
{"formula": "Ba2EuCmO6", "space_group": "Fm-3m", "property": "Mössbauer parameters", "of": {"nucleus": "151Eu"}, "method": {"name": "r²SCAN", "program": "dft", "known_error": "In our tests its isomer shifts missed 26 measured ones by 1.3 mm/s on average, of a range of 14."}, "notes": ["The parameters are for atoms at rest. Velocities are for the γ ray of 21.54 keV. The coupling is eQVzz, for the ground level's tabulated quadrupole moment Q of +903 mb (Stone, IAEA, INDC(NDS)-0833, 2021).", "The isomer shift is against EuF₃, from the density at the nucleus by a straight line that is fitted to the measured shifts of 26 sites. It spreads the shifts of Eu(II) about half as widely again as they are measured. For Eu(III) it has held only in oxides and a fluoride. Beside Cl and Br, r²SCAN left that ion partly divalent, and its shift 4 mm/s too low. We haven't compared this nucleus's calculated couplings with measured ones.", "Spin–orbit coupling is left out, which can move the gradients at and beside Eu and Cm. In our tests it moved some heavy elements' by next to nothing, and Bi's in Bi₂Se₃ by over half.", "The gradients are those of the magnetic state, whose order, uneven filling of the orbitals or slight distortion can give a site a gradient or an asymmetry that the structure's symmetry forbids.", "The remaining notes are on the crystal's structure and ground state.", "Nearly all the compounds of Cm from which the hull is built are copies of like elements' compounds, so a missing competing phase is likelier than usual.", "r²SCAN puts Eu's filled 4f levels too high, which narrows the gap of a compound of divalent Eu or closes it, and its volume can be 5% too small. It also binds trivalent Eu too weakly, by about 0.6 eV for each Eu atom beyond its usual error, in our test against measurement.", "Beside the open 4f shell of trivalent Ce, Eu or Yb, the gap in r²SCAN usually opens at the 4f levels, and was 4 to 8 times too narrow in our tests on five oxides.", "With spin–orbit coupling a gap in r²SCAN is usually too narrow, so it needn't be nearer the real one than the gap without.", "r²SCAN can choose the wrong magnetic order, or give one to a crystal that really has none."], "caution": "The crystal's structure or ground state is in some doubt; see the notes after the results.", "values": {"sites": {"Eu": {"isomer_shift_mm_per_s": 4.4, "quadrupole_coupling_mm_per_s": null}}}, "structure": {"cell": {"a": 8.758}, "sites": [["Ba", "8c", 0.25, 0.25, 0.25], ["Eu", "4a", 0, 0, 0], ["Cm", "4b", 0.5, 0.5, 0.5], ["O", "24e", 0.2547, 0, 0]], "relaxed_in": "r²SCAN", "starting_structure": "a guess, made by putting other elements into another crystal's structure, with its cell estimated from like compounds, by learned potentials and a fit to DFT's volumes"}, "ground_state": {"method": "r²SCAN", "program": "dft", "energy_above_hull_meV_per_atom": 15, "magnetic_order": "ferromagnetic", "kind_of_order_is_decided_in_this_method": false}, "notes_on_the_results": {"notes": ["At Eu the calculation gives a quadrupole coupling eQVzz of +3.63 mm/s, from Vzz = +2.89 along ⟨100⟩ (towards a neighbouring O) and η = 0, with Vzz in 10²¹ V/m².", "No quadrupole coupling is given as a value, since the f shell isn't half full, and this calculation can't be relied on for which of its orbitals are filled.", "No hyperfine field is given, since in our tests at Eu and Gd its contact part was 3 to 8 times the whole measured field.", "The structure's symmetry would allow no gradient at Eu, but the calculated crystal lies slightly off that symmetry, by too little to be shown.", "The remaining notes are on the crystal's structure and ground state.", "Its Eu has a moment of about 6 μB, which marks it as trivalent, or nearly so. The real trivalent ion has no moment in its ground state, since its orbital moment, which is left out here, cancels its spin. r²SCAN also puts its one empty majority-spin 4f level at or just above the Fermi level, which closes any real gap or makes it far too narrow.", "A distortion to a lower symmetry strains the crystal by up to 0.6% and shifts atoms by up to 0.05 Å, which is averaged out in the structure that is given."]}, "run_times": {"this_property": ["r²SCAN single point with electric field gradients (40 atoms, 128 k-points, spin-polarised): 93 s on 16 vCPUs (AMD EPYC)."]}}